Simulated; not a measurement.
{"formula": "Ba2CaSnTe4", "space_group": "P2/m", "property": "infrared spectrum", "method": {"name": "r²SCAN+rVV10, from the harmonic vibrations at Γ and the Born charges, with the response to a field in r²SCAN", "program": "dft", "known_error": "In our tests of r²SCAN on 200 measured infrared and Raman lines of 41 crystals, half of the frequencies were within 1.6% and nine in ten within 7%, soft ones worst, but no intensity was compared with a measurement."}, "notes": ["By symmetry, the optical modes are 4Ag + 2Bg, seen in Raman spectra alone; and 5Au + 10Bu, seen in infrared spectra alone.", "Only a few kinds of bond are examined in naming a mode's motion, so it may also stretch others.", "The lines are at their harmonic, transverse frequencies. Stability away from Γ wasn't calculated. Intensities are areas, averaged over directions and for a mole of the formula as it's written. A relative one has the largest as 100, and is null where symmetry forbids the line. Brackets give the direction of the field that is absorbed. Only the main shares of the kinetic energy are given.", "The values leave out spin–orbit coupling.", "The remaining notes are on the crystal's structure and ground state.", "The gap in r²SCAN+rVV10 is typically 20 to 30% too narrow, by our tests."], "structure": {"cell": {"a": 8.196, "b": 4.719, "c": 8.21, "beta": 109.31}, "sites": [["Ba", "1a", 0, 0, 0], ["Ba", "1f", 0, 0.5, 0.5], ["Ca", "1e", 0.5, 0.5, 0], ["Sn", "1g", 0.5, 0, 0.5], ["Te", "2m", 0.2755, 0, 0.7593], ["Te", "2n", 0.2747, 0.5, 0.2568]], "relaxed_in": "r²SCAN+rVV10", "starting_structure": "a calculated one from the Alexandria database"}, "values": {"infrared_active_lines": 15, "strongest_line_cm-1": 96, "its_intensity_km_per_mol": 346, "total_intensity_km_per_mol": 1874, "highest_polar_longitudinal_frequency_cm-1": 187, "lines": [{"frequency_cm-1": 41, "symmetry": "Bu (⊥ b)", "relative_intensity": 2, "raman_active": false, "kinetic_energy": "Te 52%, Ba 39%"}, {"frequency_cm-1": 42, "symmetry": "Au (∥ b)", "relative_intensity": 51, "raman_active": false, "kinetic_energy": "Sn 86%"}, {"frequency_cm-1": 43, "symmetry": "Au (∥ b)", "relative_intensity": 4, "raman_active": false, "kinetic_energy": "Te 58%, Ba 39%"}, {"frequency_cm-1": 63, "symmetry": "Bu (⊥ b)", "relative_intensity": 34, "raman_active": false, "kinetic_energy": "Sn 62%, Te 18%"}, {"frequency_cm-1": 66, "symmetry": "Bu (⊥ b)", "relative_intensity": 0, "raman_active": false, "kinetic_energy": "Te 45%, Ba 41%"}, {"frequency_cm-1": 81, "symmetry": "Bu (⊥ b)", "relative_intensity": 29, "raman_active": false, "kinetic_energy": "Sn 47%, Ba 22%, Te 21%"}, {"frequency_cm-1": 85, "symmetry": "Bg", "relative_intensity": null, "raman_active": true, "kinetic_energy": "Te 100%"}, {"frequency_cm-1": 86, "symmetry": "Ag", "relative_intensity": null, "raman_active": true, "kinetic_energy": "Te 100%"}, {"frequency_cm-1": 89, "symmetry": "Au (∥ b)", "relative_intensity": 35, "raman_active": false, "kinetic_energy": "Ba 63%, Te 27%"}, {"frequency_cm-1": 92, "symmetry": "Bg", "relative_intensity": null, "raman_active": true, "kinetic_energy": "Te 100%"}, {"frequency_cm-1": 92, "symmetry": "Ag", "relative_intensity": null, "raman_active": true, "kinetic_energy": "Te 100%"}, {"frequency_cm-1": 96, "symmetry": "Bu (⊥ b)", "relative_intensity": 100, "raman_active": false, "kinetic_energy": "Te 45%, Ba 42%"}, {"frequency_cm-1": 96, "symmetry": "Au (∥ b)", "relative_intensity": 38, "raman_active": false, "kinetic_energy": "Ba 59%, Te 39%"}, {"frequency_cm-1": 98, "symmetry": "Bu (⊥ b)", "relative_intensity": 42, "raman_active": false, "kinetic_energy": "Ba 58%, Te 41%"}, {"frequency_cm-1": 105, "symmetry": "Ag", "relative_intensity": null, "raman_active": true, "kinetic_energy": "Te 100%"}, {"frequency_cm-1": 107, "symmetry": "Ag", "relative_intensity": null, "raman_active": true, "kinetic_energy": "Te 100%"}, {"frequency_cm-1": 111, "symmetry": "Bu (⊥ b)", "relative_intensity": 39, "raman_active": false, "kinetic_energy": "Ba 57%, Te 33%"}, {"frequency_cm-1": 121, "symmetry": "Bu (⊥ b)", "relative_intensity": 16, "raman_active": false, "kinetic_energy": "Ba 58%, Te 26%"}, {"frequency_cm-1": 145, "symmetry": "Au (∥ b)", "relative_intensity": 71, "raman_active": false, "kinetic_energy": "Ca 81%, Te 17%", "motion": "stretches Ca–Te"}, {"frequency_cm-1": 160, "symmetry": "Bu (⊥ b)", "relative_intensity": 49, "raman_active": false, "kinetic_energy": "Ca 83%", "motion": "stretches Ca–Te"}, {"frequency_cm-1": 173, "symmetry": "Bu (⊥ b)", "relative_intensity": 31, "raman_active": false, "kinetic_energy": "Ca 85%", "motion": "stretches Ca–Te"}]}, "ground_state": {"method": "r²SCAN+rVV10", "program": "dft", "energy_above_hull_meV_per_atom": 48, "magnetic_order": "none"}, "notes_on_the_results": {"notes": ["The Born charges, as means over directions and each element's atoms, are 2.62 for Ba, 2.25 for Ca, 3.96 for Sn and −2.86 for Te. A line's dipole needn't follow from the mean Born charges, since their principal values run from 1.83 to 3.31 for Ba, from 1.54 to 2.88 for Ca, from 2.99 to 4.90 for Sn and from −3.55 to −2.30 for Te."]}, "run_times": {"this_property": ["r²SCAN+rVV10 finite-difference Γ-point phonons with their ground state (8 atoms, 54 k-points): 56 s on 16 vCPUs (AMD EPYC).", "r²SCAN DFPT permittivity and Born charges with their ground state (8 atoms, 54 k-points, 250-point k-mesh for the density and further k-points of its own for the field's response): 1.9 min on 16 vCPUs (Intel Xeon).", "Together these used 46 vCPU-minutes."]}}